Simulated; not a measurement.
{"formula": "U3Ru4Al12", "space_group": "P6_3/mmc", "property": "electric field gradients and quadrupole couplings", "method": {"name": "r²SCAN", "program": "dft", "known_error": "In our tests on 74 crystals, none a known magnet or with a U, 83 quadrupole couplings lay typically 10% from the measured ones, but small ones can be far off, and in four salts with nearly degenerate d orbitals Fe's Mössbauer splittings were mostly 1.6 to 3 times too large."}, "notes": ["The gradients are for atoms at rest. Vzz is the tensor's principal value of largest size. A coupling is the size of eQVzz/h, for the isotope's tabulated quadrupole moment Q (Stone, IAEA, INDC(NDS)-0833, 2021). A site's number counts its element's sites in the structure's order.", "Spin–orbit coupling is left out, which can move the gradients at and beside U. In our tests it moved some heavy elements' by next to nothing, and Bi's in Bi₂Se₃ by over half.", "The remaining notes are on the crystal's structure and ground state.", "A partly filled 5f shell has several states in r²SCAN, and a calculation can end in one that is up to 0.1 eV per atom above the lowest, with another gap and another ranking of the magnetic orders. In our tests, r²SCAN's volumes for metals with moments on uranium ran from 4% too small to 7% too large.", "DFT can miss strong correlation in the 5f bands of uranium, so the real states at the Fermi level may be quite different.", "r²SCAN can give a metal moments that are too large, or that the real one lacks, and can choose the wrong order."], "caution": "Some of these results are doubtful; see the notes after them.", "structure": {"cell": {"a": 8.821, "c": 9.428}, "sites": [["U", "6h", 0.1968, 0.3936, 0.25], ["Ru", "2a", 0, 0, 0], ["Ru", "6g", 0.5, 0, 0], ["Al", "2b", 0, 0, 0.25], ["Al", "4f", "1/3", "2/3", 0.011], ["Al", "6h", 0.562, 0.124, 0.25], ["Al", "12k", 0.1613, 0.3226, 0.5788]], "relaxed_in": "r²SCAN", "starting_structure": "a calculated one from the Open Quantum Materials Database"}, "values": {"sites": {"U": {"Vzz_1e21_V_per_m2": null}, "Ru1": {"Vzz_1e21_V_per_m2": 3.18, "asymmetry": 0.05, "isotope": "101Ru", "quadrupole_coupling_size_MHz": 35.4, "highest_NQR_line_MHz": 10.6}, "Ru2": {"Vzz_1e21_V_per_m2": -4.89, "asymmetry": 0.32, "isotope": "101Ru", "quadrupole_coupling_size_MHz": 54.4, "highest_NQR_line_MHz": 16.0}, "Al1": {"Vzz_1e21_V_per_m2": -4.66, "asymmetry": 0.07, "Vzz_axis": "along c (towards a neighbouring Ru)", "isotope": "27Al", "quadrupole_coupling_size_MHz": 16.5, "highest_NQR_line_MHz": 4.95}, "Al2": {"Vzz_1e21_V_per_m2": 3.33, "asymmetry": 0.03, "Vzz_axis": "along c", "isotope": "27Al", "quadrupole_coupling_size_MHz": 11.8, "highest_NQR_line_MHz": 3.55}, "Al3": {"Vzz_1e21_V_per_m2": 2.11, "asymmetry": 0.99, "isotope": "27Al", "quadrupole_coupling_size_MHz": 7.47, "highest_NQR_line_MHz": 1.98}, "Al4": {"Vzz_1e21_V_per_m2": 1.98, "asymmetry": 0.04, "isotope": "27Al", "quadrupole_coupling_size_MHz": 7.01, "highest_NQR_line_MHz": 2.1}}}, "ground_state": {"method": "r²SCAN", "program": "dft", "energy_above_hull_meV_per_atom": 8, "magnetic_order": "antiferromagnetic"}, "notes_on_the_results": {"notes": ["In 10²¹ V/m², Vzz comes out as +19.1 (asymmetry 0.16) at U. That isn't given as a value, since the f shell may be partly filled, and this calculation can't be relied on for which of its orbitals are filled.", "By Löwdin's projections, Al1's p orbital along the axis of Vzz holds 0.77 electrons, and the two across it 0.61 each on average; Al2's p orbital along the axis of Vzz holds 0.61 electrons, and the two across it 0.73 each on average; Al3's p orbital along the axis of Vzz holds 0.65 electrons, and the two across it 0.74 each on average. These counts move charge from anions to cations, so they compare only between sites with like neighbours, and to about 0.03 electron. In our tests an imbalance of under 0.2 electron followed the gradient poorly.", "At Ru1 and Ru2, a coarser mesh of k-points may change the gradient by up to a quarter, or by 0.04 × 10²¹ V/m² where it is small.", "The gradients are those of the magnetic state, whose order, uneven filling of the orbitals or slight distortion can give a site a gradient or an asymmetry that the structure's symmetry forbids. Where it makes a site's atoms differ, the largest is given. Vzz runs from +1.85 to +1.98 at Al4 and from −17.0 to +19.1 at U. An NQR line leaves out the hyperfine field of that order, which would split it.", "Where the asymmetry is near 1, Vzz's sign and axis say little.", "The remaining notes are on the crystal's structure and ground state.", "The ground state's moments on uranium are the spins alone, without the orbital moments that spin–orbit coupling brings. The real moments on uranium, and their order, may be quite different, and in many such metals they vanish.", "In its magnetic order, a distortion shifts atoms by up to 0.05 Å, which is averaged out in the structure that is given."]}, "run_times": {"this_property": ["r²SCAN single point with electric field gradients, 2 runs (38 atoms, spin-polarised): 10 min (90 k-points) and 20 min (180 k-points) on 16 vCPUs (AMD EPYC).", "r²SCAN single point with electric field gradients, with its SCF unconverged (38 atoms, 90 k-points, spin-polarised): 13 min on 16 vCPUs (AMD EPYC).", "r²SCAN single point (38 atoms, 6×6×6 k-mesh, spin-polarised): 23 min on 16 vCPUs (AMD EPYC).", "Together these used 17 vCPU-hours."]}}